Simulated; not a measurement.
{"formula": "BiSb7Te12", "space_group": "C2/m", "property": "point defect", "of": {"defect": "Sn on Sb's site", "site": ["Sb", "8j", 0.146, 0.375, 0.1919]}, "method": {"name": "HSE06 supercell at one k-point, with the atoms held where r²SCAN+rVV10 left them after a search in PBEsol, and corrected for its size", "program": "VASP 6.6.1, with our DFT code for the band gap and the permittivities, and pydefect 0.10.1 for the correction", "known_error": "Twenty donors' levels were 0.13 eV from measured ones on average, but the eight deeper than 0.1 eV were 0.3 off and the worst 1.2."}, "notes": ["Only the nearest neighbours are listed, so longer bonds may be left out.", "A shallow level's depth isn't the hybrid's own, since the model takes its mass and permittivity from the study in r²SCAN.", "The remaining notes are on the crystal's structure and ground state.", "The ground state's band edges weren't searched for again with spin–orbit coupling, so its gap with that may be too wide. The ground state's two gaps alone don't show whether spin–orbit coupling has inverted the bands.", "Without spin–orbit coupling, the gap in r²SCAN+rVV10 of a compound of Pb, Bi or Po can be far wider than the real one, as it is in PbTe and Bi₂Te₃.", "With spin–orbit coupling a gap in r²SCAN+rVV10 is usually too narrow, unless the bands are inverted, so it needn't be nearer the real one than the gap without."], "caution": "Some of these results are doubtful; see the notes after them.", "values": {"host_band_gap_eV": 0.48, "stable_charges": [0, -1], "transition_levels": [{"charges": "0/-1", "above_valence_band_eV": 0.0, "below_conduction_band_eV": 0.48, "kind": "shallow acceptor"}]}, "structure": {"cell": {"a": 14.898, "b": 17.192, "c": 11.474, "beta": 115.62}, "sites": [["Bi", "4i", 0.1035, 0, 0.8066], ["Sb", "4i", 0.3949, 0, 0.1879], ["Sb", "8j", 0.1004, 0.2498, 0.8055], ["Sb", "8j", 0.146, 0.375, 0.1919], ["Sb", "8j", 0.1477, 0.1257, 0.1908], ["Te", "2a", 0, 0, 0], ["Te", "2b", 0, 0.5, 0], ["Te", "4g", 0, 0.2499, 0], ["Te", "4i", 0.2198, 0, 0.6411], ["Te", "4i", 0.2852, 0, 0.3531], ["Te", "8j", 0.0341, 0.3754, 0.3547], ["Te", "8j", 0.0393, 0.1284, 0.3591], ["Te", "8j", 0.215, 0.2503, 0.6455], ["Te", "8j", 0.2491, 0.3741, -0.0004]], "relaxed_in": "r²SCAN+rVV10", "starting_structure": "an ordered model of a disordered alloy, made by putting other elements into a structure from the Materials Project or the Crystallography Open Database and relaxing it with the learned potential PET-OMat"}, "ground_state": {"method": "r²SCAN+rVV10", "program": "our DFT code", "energy_above_hull_meV_per_atom": 0, "magnetic_order": "none"}, "notes_on_the_results": {"notes": ["Charges from +1 to −1 were calculated, in a supercell of 80 atoms whose images lie 13.7 Å apart. There, at one mean-value k-point, away from Γ, VASP relaxed ten defect structures with PBEsol, and then, with r²SCAN+rVV10, the best at each charge that the defect held. A relaxation stops, often at its first step in the second functional, once it is predicted to gain under 4 meV more in the first or 8 meV in the second, and that gain is counted. One that runs out of steps may have up to 50 meV left. The size correction (after Kumagai and Oba) uses a static permittivity of 24 to over 200 by axis, from our DFT code's perturbation theory with r²SCAN. That functional gives this crystal a direct gap of only 0.34 eV, so the permittivity is a rough one, from a coarse k-mesh that avoids the points of high symmetry. Of three sites it is on the one that is lowest at a charge of −1, by 0.01 and 0.02 eV in PBEsol. Its other charges were started only there, and on another site its levels may differ. Of the four sites that Sb has, only three were calculated.", "VASP then ran HSE06 on two of the defect's structures and on the perfect cell, with the atoms held. Those are the states that were stable in r²SCAN or might become so, and the hybrid hasn't tested any other charge. The valence-band top is the perfect cell's highest level, moved by r²SCAN's step from its k-point to the true top, and the gap of 0.5 eV is HSE06's by our DFT code. These values leave out spin–orbit coupling, which narrows the ground state's gap by 0.14 eV.", "As the Fermi level rises through the gap, the defect's charge goes from 0 to −1. (0/−1) is shallow: no deeper state of its hole was found, and a hydrogen-like model with a calculated band mass of 0.14 free-electron masses binds it by under 0.01 eV. No positive state was found to be stable in the gap.", "Counting from the valence-band top, the study from r²SCAN+rVV10's energies, in the same gap, has (0/−1) shallow, under 0.01 eV from the valence-band top by a hydrogen-like model.", "At a charge of −1, it has 6 Te at 3.04 to 3.23 Å, where Sb had 6 Te at 2.99 to 3.19 Å.", "In HSE06 some of the charge is in a band at a charge of 0, so that state is left out.", "These further numbers aren't settled. A state at a charge of 0 isn't counted, since some of the charge is in a band. If it is counted, then by HSE06's own states, at 0 and −1, (0/−1) lies 0.12 eV inside the valence band. The energy of so spread a hole depends on the cell. At its one k-point, the perfect crystal's highest filled level lies 0.22 eV below the valence-band top, and the hole gains up to 0.05 eV by exchange with itself."]}, "run_times": {"this_property": ["Our DFT code, r²SCAN single point (40 atoms, 8 k-points): 31 s on 4 vCPUs (Intel Xeon).", "Our DFT code, r²SCAN single point (40 atoms, 36 k-points): 30 s on 16 vCPUs (AMD EPYC).", "Our DFT code, r²SCAN single point with band energies, 4 runs (40 atoms, 3×3×3 k-mesh): from 37 s (bands at 30 k-points) to 77 s (bands at 59 k-points) on 16 vCPUs (AMD EPYC), summing to 3.2 min.", "Our DFT code, r²SCAN single point with band energies (40 atoms, 18 k-points, bands at 4 k-points): 75 s on 4 vCPUs (Intel Xeon 6975P-C).", "Our DFT code, HSE06 single point with band energies (40 atoms, 4 k-points, bands at 5 k-points): 10 min on 32 vCPUs (AMD EPYC).", "Our DFT code, r²SCAN DFPT permittivity and Born charges with their ground state (40 atoms, 9 k-points): 3.4 min on one H100 GPU.", "Our DFT code, r²SCAN DFPT Γ-point phonons with their ground state (40 atoms, 9 k-points): 11 s on one H100 GPU.", "pydefect, finite-size charge corrections, 10 runs: 2 to 4 s each on 4 vCPUs (AMD EPYC), summing to 31 s.", "Its runs, timed or not, include those on the perfect crystal, and the semilocal search for the defect's structures."]}}